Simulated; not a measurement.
{"formula": "Hf2FeNiBi2", "space_group": "I-42d", "property": "Mössbauer parameters", "of": {"nucleus": "57Fe"}, "method": {"name": "r²SCAN", "program": "dft", "known_error": "In our tests its isomer shifts missed 37 measured ones by 0.07 mm/s on average, and its splittings were typically a quarter off, but far more in FeSi, FeP and FeSe and where d orbitals are nearly degenerate."}, "notes": ["The parameters are for atoms at rest. Velocities are for the γ ray of 14.41 keV. The splitting has the sign of eQVzz, for the excited level's tabulated quadrupole moment Q of +160 mb (Stone, IAEA, INDC(NDS)-0833, 2021).", "The isomer shift is against α-iron, at room temperature, from the density at the nucleus by a straight line that is fitted to the measured shifts of 37 sites.", "Spin–orbit coupling is left out, which can move the gradients at and beside Hf and Bi. In our tests it moved some heavy elements' by next to nothing, and Bi's in Bi₂Se₃ by over half.", "The remaining notes are on the crystal's structure and ground state.", "r²SCAN puts the magnetic metals Cr, Fe and Co too low in energy beside many of their compounds, so one that has been made can seem unstable, most of all where that element is among its competing phases."], "caution": "The crystal's structure or ground state is in some doubt; see the notes after the results.", "structure": {"cell": {"a": 6.181, "c": 12.339}, "sites": [["Hf", "8d", 0.2431, 0.25, 0.125], ["Fe", "4a", 0, 0, 0], ["Ni", "4b", 0, 0, 0.5], ["Bi", "8d", 0.7517, 0.25, 0.125]], "relaxed_in": "r²SCAN", "starting_structure": "a calculated one from the Open Quantum Materials Database"}, "values": {"sites": {"Fe": {"isomer_shift_mm_per_s": 0.2, "quadrupole_splitting_mm_per_s": 0.05, "Vzz_1e21_V_per_m2": 0.28, "asymmetry": 0, "Vzz_axis": "along c"}}}, "ground_state": {"method": "r²SCAN", "program": "dft", "energy_above_hull_meV_per_atom": 69, "magnetic_order": "none"}, "notes_on_the_results": {"notes": ["By Löwdin's projections, Fe's d orbitals hold 7.18 electrons, and dxy + dx²−y² − (dxz + dyz)/2 − dz² is +0.02, with z along the axis of Vzz. These counts move charge from anions to cations, so they compare only between sites with like neighbours, and to about 0.03 electron. A positive imbalance makes Vzz more positive, but uneven p orbitals, which aren't counted, often outweigh it.", "The remaining notes are on the crystal's structure and ground state.", "Spin–orbit coupling narrows the gap in r²SCAN little, if at all. In our tests on such compounds of Pb, Bi or Po, that gap was typically 20 to 30% narrower than HSE06's, which may itself be too wide."]}, "run_times": {"this_property": ["r²SCAN single point with electric field gradients (12 atoms, 144 k-points): 27 s on 4 vCPUs (AMD EPYC).", "r²SCAN single point (12 atoms, 144 k-points): 37 s on 4 vCPUs (AMD EPYC).", "Together these used 4.3 vCPU-minutes."]}}